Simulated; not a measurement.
{"formula": "Tl3MoCl7", "space_group": "Cm", "property": "relaxed structure and formation energy", "method": {"name": "r²SCAN+U+rVV10 (U = 2.7 eV on Mo)", "program": "our DFT code", "known_error": "On oxides and halides with a U in our tests, it missed measured formation enthalpies by 0.03 eV per atom and volumes by 2% on average. Its competing phases and elements may have used any of our builds. Put on one zero, their energies agreed within 0.13 meV per atom in nine of ten, but about one magnetic run in fifty ended in another state."}, "notes": ["A learned potential took the relaxation's first steps, and DFT finished it. No distortion of lower symmetry was looked for, except any that an order of spins or orbitals brings, so the crystal may be unstable against one.", "The values with spin–orbit coupling rest on a further run, with no atom moved and the spins started along c. All the others leave it out. In our tests on six compounds, our DFT code and VASP differed by 0.01 eV per atom on average in the coupling's effect on the formation energy.", "The hull is built from a list of measured and predicted phases of these elements, in the same method. Most of those were relaxed by a learned potential and then loosely by DFT, which in a few left the potential's cell as it was.", "The energies of the metals with a U, and of O₂, F₂ and Cl₂, each have a shift that is fitted to measured formation enthalpies.", "A label such as Tl1 counts that element's sites, in the structure's order.", "The formation energy is relative to hcp Tl, Mo's fitted energy and Cl₂'s fitted energy.", "Our list of phases has no other structure of this formula, so none was compared.", "Its gap is called direct or indirect in the zone of the magnetic cell, which is twice as large as the crystal's primitive cell and folds its bands.", "r²SCAN+U+rVV10 can choose the wrong magnetic order, or give one to a crystal that really has none."], "caution": "Some of these results are doubtful; see the notes after them.", "values": {"formation_energy_eV_per_atom": -1.109, "energy_above_hull_meV_per_atom": 81, "band_gap_eV": 0.67, "gap_is_direct": false, "least_direct_gap_eV": 0.81, "density_g_per_cm3": 4.79, "volume_Å3_per_atom": 30.15, "magnetic_order": "antiferromagnetic", "kind_of_order_is_decided_in_this_method": true, "net_moment_μB_per_formula_unit": 0.0, "formation_energy_with_spin_orbit_eV_per_atom": -1.061, "band_gap_with_spin_orbit_eV": 0.66, "dimensions_of_bonding": 3, "is_polar": true, "nearest_neighbours_Å": {"Mo–Cl": 2.37, "Tl–Cl": 2.83}, "neighbours": {"Tl1": "7 Cl at 2.90 to 3.31 Å", "Tl2": "6 Cl (1 at 2.83 and 5 at 3.24 to 3.34 Å) [1 more Cl at 3.44 Å]", "Mo": "6 Cl at 2.37 to 2.44 Å [MoCl₆ octahedron, angles 87 to 95°]", "Cl1, Cl2 and Cl5": "1 Mo at 2.41 to 2.44 Å and 3 Tl at 3.07 to 3.34 Å", "Cl3": "3 Tl (2 at 2.83 and 1 at 2.90 Å)", "Cl4": "1 Mo at 2.37 Å and 2 Tl at 3.31 Å"}, "shortest_distances_of_other_pairs_Å": {"Tl–Tl": 3.69}, "lowest_mixture_of_other_formulas": [{"formula": "Tl3Mo2Cl9", "space_group": "R3m", "share_of_atoms": 0.424, "formation_energy_eV_per_atom": -1.269, "structure_is_from": "our own calculations"}, {"formula": "Tl2Cl3", "space_group": "Pnma", "share_of_atoms": 0.303, "formation_energy_eV_per_atom": -1.08, "structure_is_from": "the Materials Project"}, {"formula": "Tl2MoCl6", "space_group": "Fm-3m", "share_of_atoms": 0.273, "formation_energy_eV_per_atom": -1.191, "structure_is_from": "the Materials Project"}], "energy_above_that_mixture_meV_per_atom": 81}, "structure": {"cell": {"a": 10.818, "b": 9.017, "c": 8.213, "beta": 124.11}, "sites": [["Tl", "2a", 0, 0, 0], ["Tl", "4b", 0.0084, 0.2956, 0.5444], ["Mo", "2a", 0.5014, 0, 0.0356], ["Cl", "2a", 0.3285, 0, 0.1356], ["Cl", "2a", 0.6796, 0, 0.942], ["Cl", "2a", 0.9721, 0, 0.6279], ["Cl", "4b", 0.1388, 0.3069, 0.2635], ["Cl", "4b", 0.3549, 0.184, 0.7873]], "relaxed_in": "r²SCAN+U+rVV10 (U = 2.7 eV on Mo)", "before_relaxation": {"source": "a calculated one from the Alexandria database", "space_group": "Cm", "cell": {"a": 10.708, "b": 9.61, "c": 8.034, "beta": 118.7}, "sites": [["Tl", "2a", 0, 0, 0], ["Tl", "4b", 0.0056, 0.2802, 0.5223], ["Mo", "2a", 0.497, 0, 0.0104], ["Cl", "2a", 0.3426, 0, 0.1489], ["Cl", "2a", 0.6542, 0, 0.8722], ["Cl", "2a", 0.9717, 0, 0.6249], ["Cl", "4b", 0.1366, 0.3194, 0.2256], ["Cl", "4b", 0.3565, 0.1775, 0.786]]}}, "notes_on_the_results": {"notes": ["The crystal's relaxation moved far from the starting structure.", "Through its 7 Cl, Tl1 shares edges with 4 Tl and 2 Mo, and corners with 4 Tl and 2 Mo. Through its 6 Cl, Tl2 shares edges with 3 Tl and 2 Mo, and corners with 5 Tl (Tl–Cl–Tl 102 to 140°) and 1 Mo. Through its 6 Cl, Mo shares edges with 6 Tl, and corners with 4 Tl.", "Occupations of the d shells' natural orbitals, out of 1 for each spin, with U = 2.7 eV on Mo: Mo, majority 0.98 × 2, 0.45, 0.40, 0.36 and minority 0.37, 0.36, 0.20, 0.15 × 2.", "The electrons with a U may settle in several states, and this is the lowest that a search found in this cell.", "The gap in r²SCAN+U+rVV10 may be too narrow, but a U on Mo or W can also open a gap in a crystal that is really a metal."]}, "run_times": {"relaxation_and_ground_state": ["The learned potential PET-MAD, first guess at the structure, which DFT may not use (11 atoms): 11 s on 4 vCPUs (Intel Xeon).", "Our DFT code, r²SCAN+U+rVV10 single point, 9 runs: from 22 s (11 atoms, 36 k-points, light settings) to 50 s (11 atoms, 48 k-points, spin-polarised, light settings) on 4 vCPUs (Intel Xeon), summing to 5.7 min.", "Our DFT code, r²SCAN+U+rVV10 single point, 5 runs (spin-polarised): from 8 s (22 atoms, 24 k-points, light settings) to 44 s (11 atoms, 128 k-points) on 16 vCPUs, summing to 98 s.", "Our DFT code, r²SCAN+U+rVV10 search for the lowest filling of the orbitals, 2 runs (spin-polarised, light settings): 2.0 min (22 atoms, 4 k-points) and 8.2 min (11 atoms, 9 k-points) on 4 vCPUs (Intel Xeon).", "Our DFT code, r²SCAN+U+rVV10 relaxation, 4 runs (spin-polarised): from 30 s (11 atoms, 120 k-points, 2 steps) to 2.0 min (11 atoms, 48 k-points, 18 steps) on 16 vCPUs (Intel Xeon), summing to 4.4 min.", "Our DFT code, r²SCAN+U+rVV10 single point with band energies, 4 runs (22 atoms, spin-polarised): from 27 s (18 k-points, bands at 11 k-points) to 78 s (64 k-points, bands at 30 k-points) on 16 vCPUs, summing to 3.5 min.", "Our DFT code, r²SCAN+U+rVV10+SOC single point with band energies (22 atoms, 18 k-points, bands at 11 k-points): 57 s on 16 vCPUs (Intel Xeon).", "Together these used 3.9 vCPU-hours."]}}